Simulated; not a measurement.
{"material": "amorphous C₇₈Si₂₂ at 2.014 g/cm³", "family": "covalent amorphous films", "design": {"base": "C", "second": "Si", "second_percent": 22, "third": null, "third_percent": 0, "fourth": null, "fourth_percent": 0, "packing": 69}, "nominal_atomic_percent": {"C": 78.0, "Si": 22.0}, "method": "One cell of this glass, which learned potentials quenched from the melt and DFT then relaxed. One cell's values scatter about the glass's. Springs hindered gas molecules from forming while it was hot, and where there is Si they also hinder any O from bonding to C or H. The density is an input. So fast a quench leaves far more dangling bonds than a real film has, and the composition may really crystallise or unmix. VASP then calculated the cells in r²SCAN+rVV10 at one k-point, without spin. A cell counts as relaxed if no force is over 0.15 eV/Å. A learned potential proposes how the ions follow a strain or a field, and directions in which it slides are pinned. That can leave one cell's modulus a fifth too high. The moduli are Voigt's averages, an upper bound. Neighbours are counted within 0.4 Å of the sum of their covalent radii but not across four-membered rings, and their means are over the atoms other than hydrogen. The mean bond length averages each kind of bond's median, and leaves out bonds to hydrogen. The formation energy is from the elements' crystals and molecules, whose runs had their own cutoff and k-meshes, with no correction. The electrons' responses are plain r²SCAN's. The spectrum is of independent electrons on a finer mesh, with the empty bands raised by HSE06's shift. The index is at 633 nm, from ε∞ in a finite field, with that spectrum's dispersion. A defect's absorption can pull a cell's index below √ε∞.", "check_against_measurements": {"summary": "Against measurements on deposited films, at their measured densities, this method's mean error, and its root-mean-square error in a change, were: Young's modulus 15% high and 31% (9 cases, and 4 with no value); index 31% high and 76% (10 cases, and 7 with no value); dielectric constant κ 4% low and 23% (13 cases, and 1 with no value). Over amorphous materials of all sorts, they were 1% high and 2% for 50 bond lengths, and 1% high and 13% for 53 coordination numbers. The index did no better than predicting no change. No formation energy or thermal conductivity was compared.", "properties": {"Young's modulus": {"bar": "missed, with an error in a change of 31%, against a bar of 22% and 143% for predicting no change", "least_change_taken_as_resolved": "37%"}, "dielectric constant κ": {"bar": "missed, with an error in a change of 23%, against a bar of 15% and 40% for predicting no change", "least_change_taken_as_resolved": "27%"}, "mean bond length": {"bar": "missed, with an error in a change of 2.7% among films, against a bar of 2% and 22% for predicting no change", "least_change_taken_as_resolved": "4%"}, "mean coordination number": {"bar": "missed, with an error in a change of 13% (15% among films), against a bar of 10% and 69% for predicting no change", "least_change_taken_as_resolved": "17%"}}, "failed": {"refractive index": "an error in a change of 76%, against a bar of 3.5% and 18% for predicting no change"}}, "atoms_in_the_cell": {"C": 78, "Si": 22}, "density_g_per_cm3": 2.014, "youngs_modulus_gpa": 171.822, "mean_coordination": 3.32, "mean_bond_length_angstrom": 1.683, "formation_energy_ev_per_atom": 0.608, "pressure_gpa": -2.821, "bulk_modulus_gpa": 107.619, "shear_modulus_gpa": 69.625, "hse06_gap_between_levels_at_gamma_ev": 0.211, "failures": ["It gave no response to a field. Its gap in r²SCAN is under 0.25 eV, which is too narrow for a finite field."], "structure_from_the_learned_potential": {"cubic_cell_side_angstrom": 10.863, "positions_angstrom": {"C": [[5.271, 3.726, 3.801], [7.498, 9.023, 1.265], [4.253, 5.939, 7.209], [9.651, 0.628, 10.243], [1.367, 3.001, 7.926], [3.975, 4.25, 0.863], [8.424, 3.581, 9.948], [6.792, 7.939, 0.777], [3.537, 3.408, 10.629], [9.49, 6.845, 5.397], [7.601, 4.113, 0.037], [4.194, 8.415, 7.178], [0.857, 4.596, 6.172], [5.291, 5.107, 0.928], [10.566, 1.553, 2.843], [2.876, 9.705, 5.54], [1.261, 5.377, 5.091], [2.259, 0.932, 7.17], [8.724, 8.431, 7.408], [2.3, 8.421, 5.275], [3.734, 4.088, 3.492], [5.775, 1.661, 9.881], [3.893, 9.634, 6.477], [3.213, 2.47, 5.431], [5.881, 6.438, 4.422], [9.28, 5.259, 5.686], [9.679, 8.048, 6.429], [1.839, 2.646, 3.33], [1.444, 2.767, 0.854], [1.947, 9.103, 2.506], [1.485, 0.201, 3.861], [0.043, 2.744, 0.79], [2.564, 1.979, 8.197], [9.948, 3.676, 7.586], [0.41, 9.83, 7.35], [2.097, 3.217, 2.042], [10.316, 4.505, 6.512], [6.71, 6.248, 3.243], [3.044, 8.471, 2.35], [5.3, 8.534, 8.029], [2.352, 2.55, 10.615], [3.27, 3.983, 2.063], [1.057, 10.035, 2.899], [0.017, 2.989, 8.416], [2.335, 0.068, 4.956], [7.144, 1.964, 7.903], [5.196, 0.559, 2.598], [1.794, 3.802, 6.92], [2.85, 3.045, 4.16], [0.949, 8.244, 5.335], [5.337, 0.495, 3.881], [3.308, 7.306, 5.255], [8.88, 3.394, 2.261], [3.872, 2.692, 7.8], [4.215, 7.856, 2.525], [5.122, 0.717, 1.33], [2.093, 1.565, 9.533], [0.922, 1.524, 3.46], [5.417, 1.088, 0.174], [1.45, 10.807, 7.766], [3.294, 3.529, 6.623], [8.154, 9.962, 0.411], [10.281, 10.02, 8.36], [1.17, 0.465, 9.155], [4.031, 4.805, 6.244], [5.562, 4.886, 9.212], [10.719, 0.038, 9.422], [2.581, 1.199, 5.845], [7.828, 3.923, 1.498], [3.828, 7.15, 6.661], [10.097, 2.675, 1.981], [5.782, 7.328, 8.647], [8.971, 9.531, 8.294], [6.86, 1.198, 9.088], [5.141, 5.972, 8.395], [6.335, 5.103, 10.542], [9.294, 10.713, 0.669], [0.071, 8.825, 6.314]], "Si": [[5.653, 4.86, 5.305], [5.564, 10.243, 6.996], [3.034, 5.498, 4.758], [6.204, 9.838, 4.656], [6.963, 6.926, 10.134], [5.581, 6.901, 1.737], [8.08, 9.317, 3.101], [9.463, 4.7, 3.611], [8.501, 7.094, 3.633], [8.06, 10.666, 9.549], [10.38, 6.365, 2.293], [4.756, 3.235, 9.287], [8.136, 3.49, 8.109], [7.653, 7.017, 7.923], [5.558, 1.749, 7.032], [9.986, 2.529, 10.067], [10.086, 10.626, 2.405], [4.83, 7.891, 4.304], [6.364, 4.531, 2.446], [7.596, 5.086, 6.581], [5.112, 2.109, 4.783], [0.254, 6.78, 4.475]]}}, "structure_relaxed_by_dft": {"cubic_cell_side_angstrom": 10.863, "positions_angstrom": {"C": [[5.289, 3.729, 3.812], [7.497, 9.021, 1.292], [4.23, 5.936, 7.212], [9.655, 0.629, 10.235], [1.372, 2.989, 7.914], [3.989, 4.224, 0.865], [8.42, 3.602, 9.921], [6.786, 7.953, 0.776], [3.549, 3.383, 10.647], [9.466, 6.856, 5.384], [7.585, 4.117, 0.014], [4.199, 8.409, 7.167], [0.888, 4.63, 6.172], [5.295, 5.089, 0.94], [10.547, 1.546, 2.883], [2.866, 9.69, 5.532], [1.3, 5.4, 5.079], [2.271, 0.913, 7.173], [8.731, 8.423, 7.406], [2.299, 8.404, 5.273], [3.749, 4.045, 3.494], [5.721, 1.586, 9.831], [3.907, 9.612, 6.454], [3.209, 2.466, 5.441], [5.844, 6.458, 4.392], [9.283, 5.294, 5.72], [9.677, 8.036, 6.423], [1.84, 2.627, 3.338], [1.446, 2.732, 0.856], [1.954, 9.146, 2.482], [1.468, 0.199, 3.875], [0.032, 2.722, 0.804], [2.551, 1.976, 8.188], [9.965, 3.706, 7.577], [0.435, 9.795, 7.349], [2.114, 3.16, 2.04], [10.342, 4.549, 6.515], [6.723, 6.248, 3.232], [3.059, 8.516, 2.375], [5.298, 8.535, 8.016], [2.35, 2.52, 10.618], [3.294, 3.935, 2.069], [1.04, 10.059, 2.874], [0.019, 2.989, 8.393], [2.328, 0.054, 4.962], [7.113, 2.019, 7.942], [5.194, 0.641, 2.644], [1.808, 3.816, 6.917], [2.853, 3.027, 4.17], [0.946, 8.187, 5.33], [5.395, 0.517, 3.923], [3.321, 7.317, 5.245], [8.851, 3.356, 2.212], [3.858, 2.686, 7.776], [4.243, 7.915, 2.515], [5.128, 0.847, 1.379], [2.098, 1.55, 9.544], [0.901, 1.523, 3.501], [5.382, 1.105, 0.177], [1.449, 10.79, 7.757], [3.3, 3.528, 6.611], [8.19, 9.955, 0.423], [10.299, 10.009, 8.355], [1.171, 0.463, 9.156], [4.056, 4.795, 6.232], [5.533, 4.897, 9.23], [10.726, 0.047, 9.408], [2.599, 1.183, 5.847], [7.804, 3.917, 1.46], [3.822, 7.137, 6.665], [10.075, 2.63, 1.974], [5.768, 7.332, 8.657], [8.98, 9.539, 8.282], [6.849, 1.187, 9.096], [5.106, 5.969, 8.416], [6.337, 5.116, 10.543], [9.312, 10.717, 0.683], [0.084, 8.795, 6.304]], "Si": [[5.674, 4.883, 5.305], [5.538, 10.277, 6.982], [3.08, 5.505, 4.74], [6.226, 9.849, 4.688], [6.978, 6.937, 10.117], [5.582, 6.883, 1.744], [8.08, 9.323, 3.144], [9.343, 4.669, 3.564], [8.483, 7.086, 3.67], [8.089, 10.663, 9.556], [10.362, 6.311, 2.245], [4.749, 3.232, 9.277], [8.156, 3.507, 8.088], [7.619, 7.029, 7.918], [5.517, 1.761, 7.081], [9.974, 2.528, 10.067], [10.077, 10.637, 2.417], [4.855, 7.961, 4.306], [6.383, 4.527, 2.458], [7.604, 5.107, 6.576], [5.159, 2.13, 4.802], [0.221, 6.739, 4.426]]}}, "run_times": ["melt and quenches on learned NEPs in LAMMPS, and an anneal on PET-MAD-S 1.6, 6 runs (100 atoms): 4,911 to 5,621 s each on 4 vCPUs (AMD EPYC).", "r²SCAN+rVV10 relaxation in VASP, 5 runs (100 atoms): 514 to 1,153 s each on 16 vCPUs (AMD EPYC).", "r²SCAN response to a field in VASP, with no result, 2 runs: 66 to 87 s each on 16 vCPUs (AMD EPYC, Intel Xeon).", "r²SCAN+rVV10 elastic constants in VASP, 5 runs (100 atoms): 959 to 1,138 s each on 16 vCPUs (AMD EPYC).", "HSE06 levels in VASP, 3 runs (100 atoms): 106 to 127 s each on 16 vCPUs (AMD EPYC).", "r²SCAN optical spectrum in VASP, 3 runs (100 atoms): 332 to 632 s each on 16 vCPUs (AMD EPYC).", "r²SCAN response to a field in VASP (100 atoms): 2,713 s on 16 vCPUs (AMD EPYC).", "a step, with no result: 11,148 s on 16 vCPUs (AMD EPYC).", "r²SCAN+rVV10 force constants in VASP (100 atoms): 495 s on 16 vCPUs (AMD EPYC)."]}